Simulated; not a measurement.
{"formula": "CsCu2TcI8", "space_group": "C2/m", "property": "electric field gradients and quadrupole couplings", "method": {"name": "r²SCAN+U+rVV10 (U = 3 eV on Cu)", "program": "dft", "known_error": "In our tests on 74 crystals, none a known magnet or with a U, 83 quadrupole couplings lay typically 10% from the measured ones, but small ones can be far off, and in four salts with nearly degenerate d orbitals Fe's Mössbauer splittings were mostly 1.6 to 3 times too large."}, "notes": ["The gradients are for atoms at rest. Vzz is the tensor's principal value of largest size. A coupling is the size of eQVzz/h, for the isotope's tabulated quadrupole moment Q (Stone, IAEA, INDC(NDS)-0833, 2021). A site's number counts its element's sites in the structure's order.", "Spin–orbit coupling is left out, which can move the gradients at and beside I. In our tests it moved some heavy elements' by next to nothing, and Bi's in Bi₂Se₃ by over half.", "The gradients are those of the magnetic state, whose order, uneven filling of the orbitals or slight distortion can give a site a gradient or an asymmetry that the structure's symmetry forbids. Where it makes a site's atoms differ, the largest is given. An NQR line leaves out the hyperfine field of that order, which would split it.", "The remaining notes are on the crystal's structure and ground state.", "With spin–orbit coupling a gap in r²SCAN+U+rVV10 is usually too narrow, so it needn't be nearer the real one than the gap without.", "r²SCAN+U+rVV10 can choose the wrong magnetic order, or give one to a crystal that really has none."], "caution": "Some of these results are doubtful; see the notes after them.", "values": {"sites": {"Cs": {"Vzz_1e21_V_per_m2": 6.05, "asymmetry": 0.42, "isotope": "133Cs", "quadrupole_coupling_size_MHz": 0.502, "highest_NQR_line_MHz": 0.106}, "Cu": {"Vzz_1e21_V_per_m2": -1.33, "asymmetry": 0.18, "Vzz_axis": "towards a neighbouring I", "isotope": "63Cu", "quadrupole_coupling_size_MHz": 7.09, "highest_NQR_line_MHz": 3.56}, "Tc": {"Vzz_1e21_V_per_m2": -2.72, "asymmetry": 0.86, "isotope": "99Tc", "quadrupole_coupling_size_MHz": 8.48, "highest_NQR_line_MHz": 1.33}, "I1": {"Vzz_1e21_V_per_m2": 43.5, "asymmetry": 0.65, "isotope": "127I", "quadrupole_coupling_size_MHz": 724, "highest_NQR_line_MHz": 203}, "I2": {"Vzz_1e21_V_per_m2": 42.0, "asymmetry": 0.84, "isotope": "127I", "quadrupole_coupling_size_MHz": 699, "highest_NQR_line_MHz": 190}, "I3": {"Vzz_1e21_V_per_m2": 43.1, "asymmetry": 0.63, "isotope": "127I", "quadrupole_coupling_size_MHz": 718, "highest_NQR_line_MHz": 202}}}, "structure": {"cell": {"a": 11.522, "b": 7.762, "c": 10.226, "beta": 106.85}, "sites": [["Cs", "2a", 0, 0, 0], ["Cu", "4i", 0.4038, 0, 0.6911], ["Tc", "2c", 0, 0, 0.5], ["I", "4i", 0.2278, 0, 0.4734], ["I", "4i", 0.3528, 0, 0.9182], ["I", "8j", 0.0614, 0.2476, 0.699]], "relaxed_in": "r²SCAN+U+rVV10 (U = 3 eV on Cu)", "starting_structure": "a calculated one from the Alexandria database"}, "ground_state": {"method": "r²SCAN+U+rVV10", "program": "dft", "energy_above_hull_meV_per_atom": 68, "magnetic_order": "antiferromagnetic"}, "notes_on_the_results": {"notes": ["By Löwdin's projections, Cu's d orbitals hold 9.88 electrons, and dxy + dx²−y² − (dxz + dyz)/2 − dz² is 0.00, with z along the axis of Vzz. These counts move charge from anions to cations, so they compare only between sites with like neighbours, and to about 0.03 electron. A positive imbalance makes Vzz more positive, but uneven p orbitals, which aren't counted, often outweigh it.", "Where the asymmetry is near 1, Vzz's sign and axis say little.", "The remaining notes are on the crystal's structure and ground state.", "The crystal has moments on Tc, which has no U, and in our tests on such compounds so narrow a gap in r²SCAN+U+rVV10 was typically a seventh of HSE06's."]}, "run_times": {"this_property": ["r²SCAN+U+rVV10 single point with electric field gradients (24 atoms, 120 k-points, spin-polarised): 4.5 min on 16 vCPUs (Intel Xeon).", "r²SCAN+U+rVV10 single point (24 atoms, 120 k-points, spin-polarised): 6.2 min on 16 vCPUs (Intel Xeon).", "Together these used 2.9 vCPU-hours."]}}